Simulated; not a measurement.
{"material": "amorphous Sn₀.₉Zr₀.₁O₂ on monolayer MoSe₂", "family": "amorphous insulators on monolayer channels", "design": {"channel": "MoSe2", "host": "Sn", "guest": "Zr", "share": 0.1, "nitrogen": 0}, "what": "one cell of amorphous Sn₀.₉Zr₀.₁O₂", "formula": "Sn33Zr4O74", "method": "Quenched from the melt with the learned potential PET-MAD, which also gave the vibrations, and relaxed with its cell in r²SCAN (our DFT code). The gap with vibrations is from one snapshot, so its difference from the gap at rest is noisy. A gap is at Γ. It passes over one filled level for every 20 anions, and up to as many empty ones that are spread over fewer than ten atoms. The optical permittivity is from r²SCAN in VASP.", "check_against_measurements": {"summary": "This method failed its check, against 20 barriers for holes by photoemission on MoS₂ and WS₂ of one or more layers. A change of insulator was 1.31 eV off (root mean square), where 0.5 was allowed and predicting no change gives 1.28. The values were 1.0 eV off, and the worst, one each of TiO₂ and ZnO, 2.5 eV. Three changes of channel on silica were 0.95 eV off, against 0.57. Six conduction edges by internal photoemission were from 0.4 eV too low to 1.4 eV too high. These figures are from before hydrogen was tethered to the anions in the melt. The channel's gap, which the barrier for electrons subtracts, is unchecked, as are the density, the permittivity and the bonds.", "properties": {}}, "caveats": ["By our own rule, a cell is partly crystallised if its cations' strongest Bragg peak is over half a perfect crystal's. Glassy ones have 0.15 to 0.4 of it, and some lie between.", "The hybrid's gaps of these glasses can miss those of real films by about 2 eV either way. Silica's is 9.9 eV against a measured 8.9 (Afanas'ev and Stesmans, 2000)."], "quench_ps": 14.7, "partly_crystallised": false, "density_g_cm3": 5.988, "optical_permittivity_zz": 4.03, "gap_ev": {"r2scan": 1.861, "hse06": 2.884, "dielectric_dependent_pbe0": 3.601, "dielectric_dependent_pbe0_with_vibrations": 3.495}, "cations": {"Sn": {"anions_around": 5.697, "median_bond_angstrom": 2.055}, "Zr": {"anions_around": 6.75, "median_bond_angstrom": 2.158}}, "largest_force_left_ev_angstrom": 0.047, "structure_from_learned_potential": {"lattice_angstrom": [[11.489, 0.0, 0.0], [0.0, 11.489, 0.0], [0.0, 0.0, 11.489]], "sites_fractional": [["O", 0.4956, 0.974, 0.2222], ["O", 0.8213, 0.5523, 0.9419], ["O", 0.8651, 0.2878, 0.9222], ["Sn", 0.2251, 0.7724, 0.9655], ["O", 0.7139, 0.5491, 0.7396], ["Zr", 0.5529, 0.8176, 0.7042], ["Sn", 0.1482, 0.9114, 0.7142], ["O", 0.4984, 0.1482, 0.4057], ["O", 0.3325, 0.6307, 0.9526], ["O", 0.8087, 0.3703, 0.6533], ["O", 0.9341, 0.3572, 0.2598], ["O", 0.812, 0.7747, 0.9959], ["O", 0.4679, 0.1583, 0.8254], ["O", 0.9759, 0.9603, 0.7317], ["O", 0.7129, 0.5582, 0.2816], ["Sn", 0.4793, 0.3089, 0.4797], ["Sn", 0.7914, 0.4118, 0.8309], ["Zr", 0.2297, 0.1218, 0.9507], ["O", 0.9533, 0.5833, 0.1484], ["Sn", 0.3296, 0.3376, 0.2116], ["O", 0.3314, 0.8272, 0.1042], ["Sn", 0.51, 0.0163, 0.9346], ["Sn", 0.6278, 0.1545, 0.7301], ["Sn", 0.0602, 0.2431, 0.3544], ["O", 0.6736, 0.6668, 0.5355], ["O", 0.9808, 0.4513, 0.7786], ["O", 0.3988, 0.3422, 0.6277], ["O", 0.9422, 0.2341, 0.4847], ["Sn", 0.823, 0.9734, 0.8174], ["O", 0.5911, 0.4513, 0.9897], ["O", 0.6242, 0.2255, 0.5733], ["O", 0.843, 0.0291, 0.497], ["Sn", 0.9524, 0.1083, 0.6125], ["O", 0.2031, 0.2699, 0.8591], ["O", 0.019, 0.2459, 0.699], ["O", 0.1553, 0.3041, 0.2217], ["Zr", 0.8904, 0.5674, 0.3243], ["O", 0.9461, 0.7057, 0.8171], ["Sn", 0.8199, 0.2198, 0.2175], ["O", 0.8673, 0.49, 0.4784], ["O", 0.4566, 0.9026, 0.8109], ["Sn", 0.3741, 0.498, 0.691], ["O", 0.4734, 0.8083, 0.5548], ["O", 0.6041, 0.0012, 0.6313], ["O", 0.5055, 0.3529, 0.2233], ["Sn", 0.0804, 0.6019, 0.7627], ["Sn", 0.5009, 0.7936, 0.1606], ["Sn", 0.1703, 0.9697, 0.4482], ["Sn", 0.3238, 0.999, 0.1987], ["O", 0.4865, 0.7296, 0.3293], ["O", 0.7083, 0.3217, 0.1437], ["O", 0.3656, 0.0393, 0.0228], ["Sn", 0.2018, 0.515, 0.4459], ["O", 0.12, 0.3617, 0.4816], ["Sn", 0.253, 0.4496, 0.9524], ["Sn", 0.6189, 0.4733, 0.1634], ["O", 0.2514, 0.4865, 0.1335], ["O", 0.2148, 0.9664, 0.8634], ["O", 0.3451, 0.3054, 0.0276], ["O", 0.4728, 0.6293, 0.7428], ["O", 0.5807, 0.4474, 0.4734], ["O", 0.6416, 0.31, 0.8173], ["O", 0.6676, 0.0418, 0.8641], ["O", 0.175, 0.1167, 0.3656], ["Sn", 0.6568, 0.0733, 0.4778], ["Sn", 0.0277, 0.2875, 0.8711], ["O", 0.4164, 0.4371, 0.8603], ["O", 0.8633, 0.9935, 0.9869], ["O", 0.3733, 0.1675, 0.2211], ["O", 0.9666, 0.1287, 0.2257], ["O", 0.7198, 0.0696, 0.1662], ["Zr", 0.5602, 0.1558, 0.2199], ["O", 0.585, 0.8906, 0.0308], ["Sn", 0.0079, 0.0051, 0.0915], ["Sn", 0.9791, 0.3906, 0.5931], ["O", 0.2972, 0.9055, 0.3482], ["O", 0.3365, 0.3897, 0.383], ["O", 0.2201, 0.4972, 0.7815], ["O", 0.8436, 0.7289, 0.3708], ["O", 0.1233, 0.0501, 0.6001], ["O", 0.8985, 0.9044, 0.199], ["O", 0.0523, 0.1301, 0.9647], ["Sn", 0.5069, 0.2986, 0.9352], ["O", 0.0845, 0.3998, 0.9994], ["O", 0.81, 0.117, 0.7172], ["Sn", 0.8721, 0.9041, 0.3754], ["O", 0.0734, 0.5527, 0.5917], ["Sn", 0.0752, 0.4523, 0.1658], ["O", 0.2394, 0.6632, 0.3627], ["O", 0.6924, 0.9097, 0.3998], ["O", 0.1791, 0.754, 0.7857], ["O", 0.5535, 0.1681, 0.0402], ["O", 0.2333, 0.8552, 0.5678], ["Sn", 0.747, 0.9082, 0.1006], ["Sn", 0.5008, 0.5965, 0.9218], ["Sn", 0.7123, 0.4977, 0.5677], ["Sn", 0.3504, 0.7525, 0.4541], ["O", 0.1747, 0.0396, 0.1193], ["Sn", 0.9586, 0.6821, 0.0056], ["O", 0.7445, 0.8347, 0.7427], ["O", 0.5245, 0.6245, 0.1035], ["O", 0.0316, 0.878, 0.4189], ["O", 0.1147, 0.6204, 0.9562], ["O", 0.3218, 0.5878, 0.5538], ["O", 0.0669, 0.8324, 0.0326], ["Sn", 0.7684, 0.6871, 0.838], ["O", 0.0656, 0.5275, 0.3276], ["O", 0.6734, 0.7871, 0.2075], ["Sn", 0.657, 0.7308, 0.3772], ["O", 0.6052, 0.7249, 0.8778], ["O", 0.7029, 0.1886, 0.3454]]}, "structure_after_r2scan": {"lattice_angstrom": [[11.871, 0.129, 0.126], [0.129, 11.115, 0.035], [0.126, 0.035, 11.492]], "sites_fractional": [["O", 0.4914, 0.9759, 0.2233], ["O", 0.7719, 0.5235, 0.9572], ["O", 0.8713, 0.2803, 0.9177], ["Sn", 0.2358, 0.7908, 0.973], ["O", 0.7366, 0.5545, 0.735], ["Zr", 0.5645, 0.8053, 0.6963], ["Sn", 0.1464, 0.9093, 0.7145], ["O", 0.5025, 0.1489, 0.4055], ["O", 0.3399, 0.659, 0.9278], ["O", 0.8066, 0.359, 0.6518], ["O", 0.9157, 0.3612, 0.2769], ["O", 0.815, 0.7718, 0.0083], ["O", 0.4728, 0.1499, 0.8197], ["O", 0.9787, 0.9566, 0.7377], ["O", 0.7098, 0.5505, 0.2798], ["Sn", 0.4806, 0.3122, 0.4812], ["Sn", 0.7818, 0.3991, 0.8302], ["Zr", 0.2359, 0.1196, 0.9522], ["O", 0.9465, 0.5845, 0.1393], ["Sn", 0.3288, 0.3416, 0.2161], ["O", 0.3322, 0.8249, 0.1208], ["Sn", 0.513, 0.0052, 0.932], ["Sn", 0.6312, 0.145, 0.7291], ["Sn", 0.0545, 0.2553, 0.3437], ["O", 0.6706, 0.6745, 0.5386], ["O", 0.9812, 0.4507, 0.7698], ["O", 0.3931, 0.3399, 0.6255], ["O", 0.9447, 0.2322, 0.4819], ["Sn", 0.8262, 0.9697, 0.8227], ["O", 0.5607, 0.4428, 0.9945], ["O", 0.6194, 0.2229, 0.5755], ["O", 0.845, 0.0219, 0.4963], ["Sn", 0.9483, 0.1035, 0.6105], ["O", 0.1989, 0.2685, 0.8477], ["O", 0.0158, 0.2406, 0.6966], ["O", 0.153, 0.3349, 0.2205], ["Zr", 0.8871, 0.5486, 0.3126], ["O", 0.9502, 0.6758, 0.8549], ["Sn", 0.813, 0.2261, 0.2258], ["O", 0.8667, 0.4961, 0.4827], ["O", 0.4698, 0.8929, 0.8064], ["Sn", 0.3725, 0.5017, 0.689], ["O", 0.4652, 0.8063, 0.5628], ["O", 0.6165, 0.9886, 0.6286], ["O", 0.5018, 0.355, 0.2219], ["Sn", 0.0763, 0.6001, 0.7532], ["Sn", 0.5046, 0.7975, 0.1669], ["Sn", 0.1625, 0.9662, 0.4444], ["Sn", 0.3223, 0.0005, 0.1996], ["O", 0.4922, 0.73, 0.3355], ["O", 0.7011, 0.3175, 0.1399], ["O", 0.3664, 0.0247, 0.0175], ["Sn", 0.1942, 0.523, 0.4451], ["O", 0.1117, 0.3676, 0.475], ["Sn", 0.2547, 0.4207, 0.9371], ["Sn", 0.617, 0.4757, 0.1557], ["O", 0.2805, 0.4837, 0.1102], ["O", 0.2278, 0.9584, 0.8576], ["O", 0.3378, 0.2759, 0.0156], ["O", 0.4887, 0.6146, 0.735], ["O", 0.5785, 0.4544, 0.4868], ["O", 0.6386, 0.3038, 0.8192], ["O", 0.6697, 0.0355, 0.866], ["O", 0.1603, 0.1167, 0.3548], ["Sn", 0.6599, 0.0712, 0.476], ["Sn", 0.0281, 0.2917, 0.8663], ["O", 0.4088, 0.4312, 0.8552], ["O", 0.8633, 0.0, 0.9899], ["O", 0.3727, 0.1696, 0.2258], ["O", 0.9627, 0.1416, 0.2168], ["O", 0.718, 0.0731, 0.1748], ["Zr", 0.5588, 0.1599, 0.2202], ["O", 0.5916, 0.8874, 0.0348], ["Sn", 0.0069, 0.0222, 0.0893], ["Sn", 0.9726, 0.3885, 0.5896], ["O", 0.3003, 0.9128, 0.356], ["O", 0.3347, 0.394, 0.3855], ["O", 0.2191, 0.5061, 0.7828], ["O", 0.8401, 0.7202, 0.3662], ["O", 0.116, 0.0471, 0.5955], ["O", 0.9011, 0.9052, 0.1958], ["O", 0.0606, 0.1335, 0.9593], ["Sn", 0.5009, 0.2888, 0.9317], ["O", 0.0902, 0.4163, 0.9914], ["O", 0.8086, 0.1124, 0.7155], ["Sn", 0.8749, 0.8956, 0.373], ["O", 0.0683, 0.5625, 0.5848], ["Sn", 0.1085, 0.5039, 0.1483], ["O", 0.2507, 0.6641, 0.3563], ["O", 0.6969, 0.9113, 0.3928], ["O", 0.1559, 0.7511, 0.7989], ["O", 0.5476, 0.1588, 0.0411], ["O", 0.2229, 0.8447, 0.5664], ["Sn", 0.7479, 0.9119, 0.1052], ["Sn", 0.4962, 0.599, 0.9199], ["Sn", 0.7142, 0.4989, 0.5711], ["Sn", 0.3531, 0.7526, 0.4557], ["O", 0.1776, 0.0477, 0.1173], ["Sn", 0.975, 0.7167, 0.0247], ["O", 0.7628, 0.8219, 0.7557], ["O", 0.5239, 0.6288, 0.1021], ["O", 0.033, 0.8723, 0.4052], ["O", 0.1349, 0.65, 0.0349], ["O", 0.3094, 0.5924, 0.5573], ["O", 0.0705, 0.8651, 0.0199], ["Sn", 0.7708, 0.675, 0.8621], ["O", 0.0667, 0.545, 0.3167], ["O", 0.6737, 0.7845, 0.2074], ["Sn", 0.6606, 0.7272, 0.3747], ["O", 0.6082, 0.7177, 0.8739], ["O", 0.7004, 0.1978, 0.3523]]}, "run_times": ["r²SCAN and HSE06 on the channel in our DFT code, 2 runs (3 to 12 atoms): 10 to 58 s each on 16 vCPUs (AMD EPYC).", "melt, quench and vibrations of the glass with PET-MAD, 6 runs (111 atoms): 1,731 to 2,697 s each on 4 vCPUs (AMD EPYC).", "r²SCAN relaxation of the glass in our DFT code, 6 runs (111 atoms): 116 to 517 s each on 16 vCPUs (AMD EPYC, Intel Xeon).", "levels of the glass in our DFT code, once with HSE06 and twice with dielectric-dependent PBE0, 6 runs (111 atoms): 345 to 764 s each on 16 vCPUs (AMD EPYC, Intel Xeon).", "melt and quench of the film with PET-MAD, 16 runs (141 atoms): 1,997 to 3,163 s each on 4 vCPUs (AMD EPYC).", "relaxation of the sheet on the film with PET-MAD and D3, 16 runs (177 atoms): 268 to 805 s each on 4 vCPUs (AMD EPYC, Intel Xeon).", "r²SCAN+rVV10 relaxation of the stack in our DFT code, 16 runs (177 atoms): 80 to 367 s each on 16 vCPUs (AMD EPYC, Intel Xeon)."]}